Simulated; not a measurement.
{"material": "amorphous Al₇₈Hf₂₂ oxide", "family": "amorphous high-κ oxides", "design": {"base": "Al", "second": "Hf", "second_percent": 22, "third": null, "third_percent": 0, "fourth": null, "fourth_percent": 0, "nitrogen": 0}, "nominal_atomic_percent": {"Al": 29.89, "Hf": 8.43, "O": 61.69}, "method": "One cell of this glass, which learned potentials quenched from the melt and DFT then relaxed. One cell's values scatter about the glass's. Springs kept the hot anions from pairing. So fast a quench leaves more disorder than a real glass has, and the composition may really crystallise or unmix. VASP then calculated the cells in r²SCAN+rVV10 at one k-point, without spin. A cell counts as relaxed if no force is over 0.15 eV/Å. A learned potential proposes how the ions follow a strain or a field, and directions in which it slides are pinned. That can leave one cell's modulus a fifth too high. The moduli are Voigt's averages, an upper bound. Neighbours are counted within 1.32 times the cation's usual distance to its three nearest anions, and their means are over the cations. The mean bond length averages each kind of bond's median. The formation energy is from the elements' crystals and molecules, whose runs had their own cutoff and k-meshes, with no correction. The electrons' responses are plain r²SCAN's. The spectrum is of independent electrons on a finer mesh, with the empty bands raised by HSE06's shift. Tauc's line is fitted where α is 30,000 to 200,000 per cm, and no gap is given where it ends well below the cells' lowest transitions. The index is at 633 nm, from ε∞ in a finite field, with that spectrum's dispersion.", "check_against_measurements": {"summary": "Against measurements on dense films and bulk glasses of oxides and oxynitrides, this method's mean error, and its root-mean-square error in a change, were: density 1% low and 5% (45 cases); Young's modulus 18% low and 21% (29 cases); index 1% high and 3% (34 cases); dielectric constant κ 3% low and 37% (76 cases); Tauc gap 13% low and 23% (31 cases, and 1 with no value). Over amorphous materials of all sorts, they were 1% high and 2% for 50 bond lengths, and 1% high and 13% for 53 coordination numbers. No formation energy or thermal conductivity was compared.", "properties": {"density": {"bar": "met", "least_change_taken_as_resolved": "12%"}, "Young's modulus": {"bar": "missed, with an error in a change of 21% (23% among films), against a bar of 11% and 64% for predicting no change", "least_change_taken_as_resolved": "26%"}, "refractive index": {"bar": "missed, with an error in a change of 4.1% among films, against a bar of 3.5% and 19% for predicting no change", "least_change_taken_as_resolved": "7%"}, "dielectric constant κ": {"bar": "missed, with an error in a change of 37% (45% among films), against a bar of 15% and 90% for predicting no change", "least_change_taken_as_resolved": "57%"}, "Tauc gap": {"bar": "missed, with an error in a change of 23%, against a bar of 9% and 39% for predicting no change", "least_change_taken_as_resolved": "26%"}, "mean bond length": {"bar": "missed, with an error in a change of 2.7% among films, against a bar of 2% and 22% for predicting no change", "least_change_taken_as_resolved": "4%"}, "mean coordination number": {"bar": "missed, with an error in a change of 13% (15% among films), against a bar of 10% and 69% for predicting no change", "least_change_taken_as_resolved": "17%"}}}, "atoms_in_the_cell": {"Al": 30, "Hf": 9, "O": 63}, "density_g_per_cm3": 5.013, "youngs_modulus_gpa": 147.761, "mean_coordination": 4.923, "mean_bond_length_angstrom": 1.898, "formation_energy_ev_per_atom": -3.352, "static_dielectric_constant": 11.939, "refractive_index": 1.795, "tauc_gap_ev": 6.05, "bulk_modulus_gpa": 120.649, "shear_modulus_gpa": 57.012, "electronic_dielectric_constant": 3.161, "hse06_gap_between_levels_at_gamma_ev": 5.561, "failures": [], "structure_from_the_learned_potential": {"cubic_cell_side_angstrom": 10.433, "positions_angstrom": {"Al": [[1.918, 10.361, 5.485], [7.379, 6.88, 0.585], [1.814, 1.877, 7.187], [8.157, 1.542, 10.066], [9.564, 3.846, 3.742], [2.961, 7.222, 1.673], [4.252, 8.156, 6.73], [10.032, 5.405, 6.396], [5.844, 6.406, 2.821], [8.971, 4.797, 9.288], [9.426, 0.861, 2.027], [4.964, 8.413, 10.078], [7.172, 2.502, 3.235], [9.295, 8.439, 6.295], [7.758, 8.867, 3.355], [4.037, 1.879, 3.923], [8.28, 6.345, 4.514], [5.262, 4.143, 1.74], [1.874, 4.524, 4.446], [6.824, 6.694, 7.859], [1.136, 5.628, 9.23], [6.247, 4.673, 4.827], [0.494, 2.493, 10.022], [0.514, 9.19, 2.965], [0.462, 6.058, 2.589], [1.877, 4.078, 1.265], [9.929, 7.565, 0.313], [1.89, 7.288, 5.359], [7.69, 9.136, 9.066], [4.114, 5.37, 10.008]], "Hf": [[5.643, 0.814, 0.814], [9.466, 0.978, 7.132], [1.627, 8.925, 8.444], [4.306, 9.242, 3.382], [2.4, 0.448, 1.118], [4.537, 0.373, 8.294], [3.878, 4.776, 7.159], [6.653, 3.259, 8.059], [6.546, 0.54, 5.783]], "O": [[3.934, 7.032, 0.18], [6.172, 5.564, 1.17], [4.114, 0.958, 2.352], [2.6, 0.221, 7.276], [1.757, 5.96, 1.26], [6.054, 9.86, 9.456], [9.162, 9.786, 2.913], [0.79, 0.434, 2.365], [2.46, 8.904, 2.187], [1.857, 2.352, 0.731], [3.403, 0.381, 4.645], [5.005, 9.315, 1.236], [3.704, 4.286, 0.952], [8.34, 5.598, 6.076], [3.024, 3.028, 7.245], [0.809, 4.148, 2.749], [8.005, 8.046, 7.621], [8.608, 8.027, 4.665], [2.474, 7.83, 6.996], [6.53, 6.386, 4.45], [6.394, 7.378, 9.575], [8.572, 3.096, 9.213], [8.502, 8.476, 0.041], [7.682, 3.906, 4.155], [5.197, 4.681, 3.381], [0.74, 7.352, 9.508], [6.152, 2.674, 1.804], [8.949, 2.223, 3.084], [0.607, 4.258, 10.273], [0.047, 7.726, 1.974], [5.376, 9.59, 6.717], [1.479, 9.995, 10.085], [10.283, 5.145, 8.108], [2.563, 5.485, 5.845], [8.396, 10.146, 5.965], [3.831, 8.87, 8.734], [8.496, 0.292, 8.796], [7.896, 2.13, 6.649], [2.99, 3.213, 4.097], [5.661, 4.158, 6.354], [0.142, 7.051, 6.088], [6.269, 9.676, 3.963], [7.479, 5.179, 8.438], [5.178, 6.72, 7.18], [6.405, 1.961, 9.637], [1.673, 6.342, 3.815], [4.343, 7.254, 2.758], [0.536, 1.957, 8.361], [7.637, 0.675, 1.201], [0.193, 4.172, 5.218], [5.868, 1.864, 4.32], [1.141, 9.017, 4.646], [2.783, 5.428, 8.828], [9.74, 1.616, 0.46], [5.498, 1.66, 7.151], [9.307, 5.609, 3.277], [0.029, 9.468, 7.323], [8.947, 6.006, 0.197], [0.78, 1.27, 5.861], [7.173, 7.583, 2.241], [3.91, 0.975, 10.095], [3.7, 8.206, 5.009], [5.075, 4.383, 8.915]]}}, "structure_relaxed_by_dft": {"cubic_cell_side_angstrom": 10.428, "positions_angstrom": {"Al": [[1.917, 10.351, 5.479], [7.375, 6.881, 0.577], [1.815, 1.875, 7.183], [8.161, 1.536, 10.058], [9.558, 3.843, 3.743], [2.962, 7.223, 1.67], [4.239, 8.154, 6.75], [10.02, 5.408, 6.403], [5.843, 6.407, 2.818], [8.97, 4.791, 9.295], [9.432, 0.865, 2.027], [4.952, 8.412, 10.062], [7.172, 2.506, 3.232], [9.284, 8.443, 6.286], [7.756, 8.868, 3.346], [4.037, 1.879, 3.926], [8.278, 6.345, 4.518], [5.26, 4.144, 1.732], [1.863, 4.52, 4.448], [6.825, 6.687, 7.842], [1.135, 5.622, 9.229], [6.241, 4.673, 4.826], [0.514, 2.481, 10.025], [0.52, 9.194, 2.961], [0.461, 6.059, 2.589], [1.879, 4.075, 1.272], [9.929, 7.563, 0.315], [1.887, 7.281, 5.359], [7.677, 9.135, 9.057], [4.112, 5.367, 9.996]], "Hf": [[5.647, 0.817, 0.809], [9.468, 0.986, 7.124], [1.613, 8.911, 8.431], [4.301, 9.237, 3.394], [2.422, 0.438, 1.121], [4.523, 0.391, 8.281], [3.879, 4.768, 7.155], [6.663, 3.258, 8.059], [6.543, 0.536, 5.781]], "O": [[3.928, 7.029, 0.174], [6.167, 5.568, 1.162], [4.125, 0.956, 2.359], [2.593, 0.213, 7.268], [1.756, 5.957, 1.262], [6.046, 9.862, 9.449], [9.163, 9.783, 2.904], [0.797, 0.44, 2.356], [2.451, 8.902, 2.199], [1.868, 2.347, 0.747], [3.402, 0.378, 4.641], [4.955, 9.321, 1.219], [3.699, 4.29, 0.95], [8.323, 5.61, 6.09], [3.052, 2.997, 7.255], [0.805, 4.146, 2.755], [7.994, 8.053, 7.612], [8.597, 8.029, 4.659], [2.461, 7.807, 7.005], [6.53, 6.385, 4.444], [6.389, 7.384, 9.563], [8.569, 3.09, 9.201], [8.497, 8.463, 0.03], [7.679, 3.909, 4.157], [5.199, 4.683, 3.375], [0.734, 7.343, 9.5], [6.151, 2.675, 1.801], [8.949, 2.228, 3.079], [0.615, 4.247, 10.269], [0.054, 7.728, 1.975], [5.365, 9.59, 6.706], [1.5, 9.984, 10.078], [10.275, 5.144, 8.11], [2.547, 5.469, 5.856], [8.397, 10.146, 5.956], [3.833, 8.864, 8.706], [8.491, 0.29, 8.788], [7.897, 2.134, 6.638], [2.988, 3.215, 4.098], [5.66, 4.148, 6.351], [0.132, 7.05, 6.079], [6.265, 9.669, 3.953], [7.475, 5.182, 8.456], [5.17, 6.706, 7.18], [6.408, 1.958, 9.632], [1.673, 6.334, 3.819], [4.338, 7.252, 2.761], [0.545, 1.951, 8.364], [7.639, 0.67, 1.199], [0.182, 4.172, 5.226], [5.867, 1.86, 4.317], [1.131, 9.013, 4.645], [2.781, 5.426, 8.816], [9.741, 1.617, 0.459], [5.511, 1.659, 7.147], [9.304, 5.612, 3.281], [0.024, 9.467, 7.31], [8.948, 5.996, 0.211], [0.783, 1.269, 5.856], [7.163, 7.59, 2.231], [3.912, 0.991, 10.089], [3.677, 8.201, 5.021], [5.071, 4.371, 8.911]]}}, "run_times": ["melt and quench on the learned potential PET-MAD-S 1.6 (with VASP's single points, to correct its pressure), 6 runs (99 to 102 atoms): 4,713 to 5,421 s each on 4 vCPUs (AMD EPYC, Intel Xeon).", "r²SCAN+rVV10 relaxation in VASP, 6 runs (99 to 102 atoms): 201 to 443 s each on 16 vCPUs (AMD EPYC, Intel Xeon).", "r²SCAN response to a field in VASP, 4 runs (99 to 102 atoms): 662 to 1,265 s each on 16 vCPUs (AMD EPYC).", "r²SCAN+rVV10 force constants in VASP, 4 runs (99 to 102 atoms): 501 to 636 s each on 16 vCPUs (AMD EPYC).", "r²SCAN+rVV10 elastic constants in VASP, 6 runs (99 to 102 atoms): 636 to 1,034 s each on 16 vCPUs (AMD EPYC, Intel Xeon).", "HSE06 levels in VASP, 4 runs (99 to 102 atoms): 103 to 195 s each on 16 vCPUs (AMD EPYC, Intel Xeon).", "r²SCAN optical spectrum in VASP, 4 runs (99 to 102 atoms): 310 to 731 s each on 16 vCPUs (AMD EPYC, Intel Xeon)."]}